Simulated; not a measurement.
{"formula": "Ag3Sc3SnSe8", "space_group": "R-3m", "property": "Mössbauer parameters", "of": {"nucleus": "119Sn"}, "method": {"name": "r²SCAN", "program": "dft", "known_error": "In our tests its isomer shifts missed 27 measured ones by 0.12 mm/s on average, and its splittings were typically a quarter off, and too large for tin(II)."}, "notes": ["The parameters are for atoms at rest. Velocities are for the γ ray of 23.87 keV. The splitting has the sign of eQVzz, for the excited level's tabulated quadrupole moment Q of −132 mb (Stone, IAEA, INDC(NDS)-0833, 2021).", "The isomer shift is against CaSnO₃ or SnO₂, from the density at the nucleus by a straight line that is fitted to the measured shifts of 27 sites. How well it ranks similar crystals hasn't been tested.", "Spin–orbit coupling is left out, which can move the gradients at and beside Sn. In our tests it moved some heavy elements' by next to nothing, and Bi's in Bi₂Se₃ by over half.", "The remaining notes are on the crystal's structure and ground state.", "r²SCAN puts Cu's and Ag's filled d levels too high, so such a compound's gap is typically 0.6 to 1.1 eV too narrow, and can close."], "structure": {"cell": {"a": 7.81, "c": 19.923}, "sites": [["Ag", "9d", 0.5, 0, 0.5], ["Sc", "9e", 0.5, 0, 0], ["Sn", "3a", 0, 0, 0], ["Se", "6c", 0, 0, 0.2582], ["Se", "18h", 0.1678, 0.8322, 0.589]], "relaxed_in": "r²SCAN", "starting_structure": "a calculated one from the Alexandria database"}, "values": {"sites": {"Sn": {"isomer_shift_mm_per_s": 1.43, "quadrupole_splitting_mm_per_s": 0.24, "Vzz_1e21_V_per_m2": -2.91, "asymmetry": 0, "Vzz_axis": "along c"}}}, "ground_state": {"method": "r²SCAN", "program": "dft", "energy_above_hull_meV_per_atom": 41, "magnetic_order": "none"}, "notes_on_the_results": {"notes": ["By Löwdin's projections, Sn's valence shell holds 1.27 s and 2.06 p electrons, of which the p orbital along the axis of Vzz holds 0.70 electrons, and the two across it 0.68 each on average. These counts move charge from anions to cations, so they compare only between sites with like neighbours, and to about 0.03 electron. In our tests an imbalance of under 0.2 electron followed the gradient poorly. In a few test crystals an s electron was worth about +3.6 mm/s of shift, and a p electron −0.4."]}, "run_times": {"this_property": ["r²SCAN single point with electric field gradients, 2 runs (15 atoms): 13 s (320 k-points) and 17 s (8×8×8 k-mesh) on 16 vCPUs (AMD EPYC).", "r²SCAN single point (15 atoms, 320 k-points): 18 s on 16 vCPUs (AMD EPYC).", "Together these used 13 vCPU-minutes."]}}